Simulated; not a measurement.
{"formula": "HgI2", "space_group": "P4_2/nmc", "property": "surface energy and band edges", "of": {"face": "(1 1 4)", "termination": "half a plane of I, with half a plane of Hg at 0.15 Å, half a plane of I at 0.29 Å and I at 2.20 Å beneath it as cut"}, "method": {"name": "r²SCAN+rVV10 on a slab, with HSE06 for the band edges that are marked so", "program": "dft", "known_error": "In our tests on ten faces, ionisation energies were on average 0.4 eV off in HSE06 and 0.8 in r²SCAN, and up to 1.1 and 1.7 too low (MgO), and seven faces' affinities 0.3 and 0.4 eV off on average, and up to 0.9 and 1.2; the surface energy is untested."}, "notes": ["Layers, chains or molecules can stay where the learned potential left them, with forces under the limit, so the outer atoms' moves are unsure.", "The cut isn't flat, but goes round some atoms.", "The cut breaks 3.6 Hg–I (2.82 Å) bonds per nm², for the two new faces together.", "The slab is bare and stoichiometric. A learned potential (PET-OMat) chose its cut and starting positions, from which r²SCAN+rVV10 relaxed it, with its middle held. A reconstruction may have been missed.", "The remaining notes are on the crystal's structure and ground state.", "The gap of a halide in r²SCAN+rVV10 is typically 25 to 35% too narrow, by our tests.", "With spin–orbit coupling a gap in r²SCAN+rVV10 is usually too narrow, so it needn't be nearer the real one than the gap without."], "caution": "Some of these results are doubtful; see the notes after them.", "values": {"surface_energy_J_per_m2": 0.21, "ionisation_energy_eV": 6.37, "electron_affinity_eV": 4.91, "ionisation_energy_hse06_eV": 6.73, "electron_affinity_hse06_eV": 4.68, "gap_at_face_eV": 1.46, "tensile_surface_stress_averaged_over_directions_N_per_m": 0.0, "outer_atoms_move_out_from_slab_middle_A": {"I": -0.34}}, "structure": {"origin_choice": 2, "cell": {"a": 4.4, "c": 12.466}, "sites": [["Hg", "2a", 0.75, 0.25, 0.75], ["I", "4d", 0.25, 0.25, 0.1085]], "relaxed_in": "r²SCAN+rVV10", "starting_structure": "a measured one from the Crystallography Open Database", "slab": {"atoms": 48, "thickness_A": 17.6, "surface_cell": {"a": 6.22, "b": 17.62, "gamma": 90.0}}}, "ground_state": {"method": "r²SCAN+rVV10", "program": "dft", "energy_above_hull_meV_per_atom": 0, "magnetic_order": "none"}, "notes_on_the_results": {"notes": ["Relaxing moves Hg atoms by up to 1.3 Å, so the values are of a face that has rearranged, and may no longer end as it was cut.", "The values leave out spin–orbit coupling, which takes the crystal's gap from 1.46 to 1.17 eV, and can move both band edges.", "Another cut of this face gives 0.21 J/m²."]}, "run_times": {"this_property": ["The learned potential PET-OMat, first guess at the structure, which DFT may not use (6 atoms): 13 s on 4 vCPUs (AMD EPYC).", "The learned potential PET-OMat, screening and relaxations of candidate slabs, 3 runs (at most 128 atoms): from 46 s (1 face) to 3.6 min (13 faces) on 16 vCPUs (Intel Xeon), summing to 5.2 min.", "r²SCAN+rVV10 relaxation in a fixed cell (6 atoms, 16 k-points, cell with vacuum, 5 steps): 17 s on 4 vCPUs (Intel Xeon).", "r²SCAN+rVV10 relaxation in a fixed cell, 7 runs (cell with vacuum): from 10 s (12 atoms, 16 k-points, 2 steps) to 2.0 min (48 atoms, 3 k-points, 9 steps) on 16 vCPUs (Intel Xeon), summing to 8.1 min.", "r²SCAN+rVV10 single point, 8 runs: from 6 s (6 atoms, 9 k-points, cell with vacuum) to 44 s (30 atoms, 2 k-points, cell with vacuum) on 4 vCPUs (Intel Xeon), summing to 2.8 min.", "r²SCAN+rVV10 single point, 7 runs (cell with vacuum): from 11 s (30 atoms, 2 k-points) to 74 s (48 atoms, 8 k-points) on 16 vCPUs (Intel Xeon), summing to 5.1 min.", "r²SCAN+rVV10 single point with band energies, 4 runs (cell with vacuum): from 15 s (12 atoms, 25 k-points, bands at 39 k-points) to 2.8 min (48 atoms, 8 k-points, bands at 17 k-points) on 16 vCPUs, summing to 7.8 min.", "r²SCAN+rVV10 single point with band energies, 2 runs (6 atoms, bands at 1 k-point): 6 s (36 k-points) and 8 s (72 k-points) on 4 vCPUs (Intel Xeon).", "HSE06 single point with band energies (6 atoms, 72 k-points, bands at 1 k-point): 17 s on 16 vCPUs (Intel Xeon).", "HSE06 single point, 4 runs (cell with vacuum): from 12 s (6 atoms, 9 k-points) to 1.7 min (30 atoms, 2 k-points) on 16 vCPUs, summing to 4.9 min.", "Together these used 8.6 vCPU-hours.", "These runs were for 4 cuts of its faces together."]}}